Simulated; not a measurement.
{"reaction": "Zn(NiPr2)2 → Zn(NiPr2) + NiPr2", "what": "Loss of NiPr2 from bis(diisopropylamido)zinc as a radical, in the gas", "ligands": {"NiPr2": "diisopropylamido"}, "about": "Each species is calculated as one uncharged molecule in vacuum, in its lowest form found, whatever its form in a real solid, liquid or vapour. Molecules are chosen to fill series, and some have never been made.", "series": ["Loss of NiPr2 from M(NiPr2)2 as a radical, in the gas", "Loss of X from ZnX2 as a radical, in the gas", "Loss of NiPr2 from Zn(NiPr2)Z as a radical, in the gas"], "method": {"program": "The DFT code, in Gaussian basis sets, with all electrons and scalar relativity (X2C).", "structures": "Shapes, conformers and spins were searched with the learned potential OrbMol-v2. The lowest few of each spin were then relaxed in PBE0-D3(BJ), which also gave the harmonic vibrations. That used x2c-TZVPPall on C and H, and the energies' basis on other atoms.", "energies": "Single points on those structures, each with a search for lower electronic states, in x2c-TZVPPall (quadruple zeta from K on) with added diffuse functions, and with no counterpoise correction. Open shells are unrestricted, and so is a singlet where that lowers it. Each species has the spin that is lowest in ωB97M-V, which is the main method. ωB97M(2) is a double hybrid.", "CCSD(T)": "On restricted Hartree–Fock orbitals, in x2c-TZVPPall, plus MP2's change on going to x2c-QZVPPall with added diffuse functions. Hf to Hg instead have cc-pwCVTZ-PP and cc-pwCVQZ-PP, with core potentials. The valence is correlated, with any shells just under it, and the rest is frozen. It isn't extrapolated to a complete basis.", "thermal_terms": "An ideal gas at 1 bar, of rigid rotors with PBE0-D3(BJ)'s unscaled harmonic vibrations. The entropy of modes under about 100 cm⁻¹ is damped by Grimme's formula. Only one conformer counts, so entropies and free energies of floppy molecules are rough. All the methods share these terms, and the spin–orbit shift.", "charges_and_bond_orders": "Intrinsic charges and spin populations come from the DFT code's own form of intrinsic atomic orbitals, and bond orders are Wiberg–Mayer indices in similar orbitals.", "spin_orbit_coupling": "Only degenerate radicals' first-order lowering is counted, from their PBE0 orbitals, or for a free atom from the DFT code's built-in PBE atom."}, "check_against_measurements": "This reaction counts as unchecked, as the check had too few cases like it. On 36 measured main-group bond enthalpies (nearly all to H, halogens or alkyls, and none of them to Ga or In), ωB97M-V is off by a mean of 10 kJ/mol (3.1%), and passes the marks that were set beforehand.", "check_of_the_search": "Of 139 random reactions that were searched again, with 2.5 times the effort and other random starts, 0 of 263 species and 2 of 32 saddles came out over 4 kJ/mol lower. The largest fall in a barrier was 41 kJ/mol (13%). The reaction enthalpies moved by a mean of 0.1 kJ/mol (0.04%). That leaves out 1 whose repeat hadn't ended.", "products_less_reactants": {"enthalpy_at_298_K_kJ_per_mol": {"ωB97M-V": 312.0, "PBE0-D3(BJ)": 294.9, "r²SCAN-D4": 286.7, "ωB97M(2)": 318.7, "CCSD(T)": 329.2}, "agreement": "The 5 values agree on its sign. They span 43 kJ/mol, or 14% of ωB97M-V's.", "its_parts_kJ_per_mol": {"ωB97M-V electronic energy": 320.9, "spin–orbit shift": 0.0, "PBE0-D3(BJ) zero-point energy": -8.6, "heating to 298 K": -0.3}, "PBE0-D3(BJ)_entropy_at_298_K_J_per_mol_K": 211, "ωB97M-V_Gibbs_energy_at_1_bar_kJ_per_mol": {"298 K": 249, "500 K": 203, "700 K": 158}, "D3(BJ)_dispersion's_part_of_PBE0's_value_kJ_per_mol": 21.8}, "the_broken_bond_in_PBE0-D3(BJ)": {"ligand": "NiPr2", "distances_Å": {"Zn–N": 1.804}, "bond_order": 0.53, "relaxed_force_constant_N_per_m": 340, "ligand's_intrinsic_charge_e": -0.66, "ligand's_Bader_charge_e": -0.53, "electronic_energy_to_part_the_unrelaxed_fragments_kJ_per_mol": 314, "their_relaxation_afterwards_kJ_per_mol": {"the rest": -4, "the ligand": -8}}, "ceilings_on_the_rate": {"method": "A rough ceiling, as no path was searched: the equilibrium constant, times the rate at which the two products would rejoin if every collision of hard spheres 5 Å across did so, and at most kT/h. A barrier to rejoining, a change of spin or the need to line up makes the real rate lower, perhaps by powers of ten. It's the forward rate alone, in the high-pressure limit, so a small molecule at a reactor's pressure can be far slower, and a surface far faster. The rates aren't checked against measurements, and an error of 10 kJ/mol changes one 8-fold at 300 °C. The methods share their entropies, whose error can be tenfold too, and isn't in the spread.", "200 °C": {"log10_of_the_rate_per_s": {"ωB97M-V": -13.4, "PBE0-D3(BJ)": -11.5, "r²SCAN-D4": -10.6, "ωB97M(2)": -14.2, "CCSD(T)": -15.3}, "spread_across_methods_in_powers_of_ten": 4.7, "in_ωB97M-V": {"set_by": "the products' parting", "ΔH_kJ_per_mol": 310, "log10_of_the_prefactor_of_exp(−ΔH/RT)_per_s": 20.8}}, "300 °C": {"log10_of_the_rate_per_s": {"ωB97M-V": -7.4, "PBE0-D3(BJ)": -5.8, "r²SCAN-D4": -5.1, "ωB97M(2)": -8.0, "CCSD(T)": -8.9}, "spread_across_methods_in_powers_of_ten": 3.9, "in_ωB97M-V": {"set_by": "the products' parting", "ΔH_kJ_per_mol": 309, "log10_of_the_prefactor_of_exp(−ΔH/RT)_per_s": 20.8}}, "400 °C": {"log10_of_the_rate_per_s": {"ωB97M-V": -3.1, "PBE0-D3(BJ)": -1.8, "r²SCAN-D4": -1.1, "ωB97M(2)": -3.6, "CCSD(T)": -4.4}, "spread_across_methods_in_powers_of_ten": 3.3, "in_ωB97M-V": {"set_by": "the products' parting", "ΔH_kJ_per_mol": 308, "log10_of_the_prefactor_of_exp(−ΔH/RT)_per_s": 20.8}}}, "species": [{"species": "Zn(NiPr2)2", "name": "bis(diisopropylamido)zinc", "formula": "C12H28N2Zn", "spin": "singlet", "starts_relaxed": {"by the learned potential": 48, "by DFT, until clearly higher": 2}, "in_PBE0-D3(BJ)": {"bonds_to_the_centre": [{"ligand": "NiPr2", "count": 2, "distances_Å": {"Zn–N": 1.804}, "bond_order": 0.53, "relaxed_force_constant_N_per_m": 340, "ligand's_intrinsic_charge_e": -0.66}], "angles_degrees": {"N–Zn–N": [180]}, "centre's_charge_e": {"intrinsic": 1.33, "Bader": 1.06}, "dipole_moment_D": 0.0, "highest_filled_level_eV": -5.57, "orbital_gap_eV": 5.34, "zero_point_energy_kJ_per_mol": 1017.9, "entropy_at_298_K_J_per_mol_K": 616, "strongest_harmonic_infrared_bands_[cm⁻¹,km/mol]": [[1220, 176], [1246, 126], [3017, 119], [3109, 167], [3124, 270]], "atoms_Å": "Zn 0.000 0.000 0.000; C 2.849 1.762 1.703; C 2.691 0.620 0.702; C 2.657 1.166 -0.714; N 1.513 -0.180 0.965; C 1.624 -1.131 2.049; C 0.248 -1.511 2.566; C 2.398 -2.383 1.644; H 2.840 1.393 2.730; H 3.788 2.300 1.550; H 2.023 2.469 1.593; H 3.583 -0.020 0.781; H 2.611 0.356 -1.445; H 3.537 1.775 -0.927; H 1.779 1.809 -0.857; H 2.165 -0.660 2.884; H -0.293 -0.631 2.923; H -0.345 -1.980 1.771; H 0.314 -2.231 3.383; H 2.554 -3.050 2.495; H 1.845 -2.927 0.874; H 3.377 -2.129 1.236; C -3.723 0.498 0.090; C -2.535 1.144 -0.620; C -1.952 2.252 0.238; N -1.513 0.180 -0.966; C -1.778 -0.633 -2.133; C -0.955 -1.907 -2.093; C -1.518 0.122 -3.435; H -4.526 1.219 0.263; H -3.404 0.096 1.055; H -4.134 -0.326 -0.496; H -2.912 1.612 -1.542; H -2.712 2.985 0.512; H -1.145 2.769 -0.286; H -1.550 1.842 1.173; H -2.838 -0.932 -2.127; H -1.140 -2.530 -2.970; H -1.182 -2.492 -1.199; H 0.117 -1.672 -2.087; H -0.454 0.360 -3.519; H -2.074 1.060 -3.467; H -1.811 -0.470 -4.306"}}, {"species": "Zn(NiPr2)", "name": "(diisopropylamido)zinc", "formula": "C6H14NZn", "spin": "doublet", "⟨S²⟩_in_ωB97M-V": 0.754, "starts_relaxed": {"by the learned potential": 32, "by DFT, until clearly higher": 2}, "in_PBE0-D3(BJ)": {"bonds_to_the_centre": [{"ligand": "NiPr2", "count": 1, "distances_Å": {"Zn–N": 1.883}, "bond_order": 0.55, "relaxed_force_constant_N_per_m": 149, "ligand's_intrinsic_charge_e": -0.7}], "centre's_charge_e": {"intrinsic": 0.7, "Bader": 0.48}, "centre's_intrinsic_spin_population": 0.68, "dipole_moment_D": 0.53, "highest_filled_level_eV": -5.35, "orbital_gap_eV": 2.95, "zero_point_energy_kJ_per_mol": 506.7, "entropy_at_298_K_J_per_mol_K": 437, "strongest_harmonic_infrared_bands_[cm⁻¹,km/mol]": [[1212, 88], [2953, 45], [3106, 51], [3122, 93], [3131, 48]], "atoms_Å": "Zn 0.000 0.000 0.000; C 2.255 1.797 -2.068; C 1.081 2.332 -1.250; C -0.200 2.270 -2.063; N 0.893 1.658 0.017; C 1.878 1.939 1.041; C 1.829 0.882 2.130; C 1.655 3.319 1.656; H 2.055 0.766 -2.375; H 2.420 2.395 -2.968; H 3.181 1.801 -1.492; H 1.280 3.394 -1.044; H -1.035 2.695 -1.505; H -0.448 1.229 -2.312; H -0.097 2.805 -3.009; H 2.896 1.923 0.618; H 2.087 -0.106 1.737; H 2.527 1.112 2.937; H 0.825 0.834 2.566; H 2.430 3.549 2.391; H 0.682 3.352 2.151; H 1.673 4.104 0.898"}}, {"species": "NiPr2", "name": "diisopropylaminyl radical", "formula": "C6H14N", "smiles": "CC(C)[N]C(C)C", "spin": "doublet", "⟨S²⟩_in_ωB97M-V": 0.754}], "run_times": ["search over shapes, conformers and spins, with the learned potential OrbMol-v2, 3 runs (21 to 43 atoms): 61 to 587 s each on 4 vCPUs (AMD EPYC).", "PBE0-D3(BJ) relaxations and vibrations, in the DFT code (43 atoms): 1,058 s on 16 vCPUs (AMD EPYC).", "single points in four functionals, with PBE0's charges and bond orders, in the DFT code (43 atoms): 369 s on 16 vCPUs (AMD EPYC).", "PBE0-D3(BJ) relaxations and vibrations, in the DFT code, 2 runs (21 to 22 atoms): 71 to 501 s each on 8 vCPUs (AMD EPYC).", "single points in four functionals, with PBE0's charges and bond orders, in the DFT code, 2 runs (21 to 22 atoms): 65 to 183 s each on 8 vCPUs (AMD EPYC).", "CCSD(T) in a triple-zeta basis, and MP2 in a quadruple-zeta one, in the DFT code, 2 runs (22 to 43 atoms): 52 to 188 s each on one H200.", "CCSD(T) in a triple-zeta basis, and MP2 in a quadruple-zeta one, in the DFT code, in which at least one calculation stopped for want of memory (21 atoms): 104 s on 16 vCPUs (AMD EPYC).", "CCSD(T) in a triple-zeta basis, and MP2 in a quadruple-zeta one, in the DFT code (21 atoms): 586 s on 32 vCPUs (AMD EPYC).", "PBE0-D3(BJ) single points of the two unrelaxed fragments, in the DFT code (22 atoms): 12 s on 16 vCPUs (AMD EPYC)."]}